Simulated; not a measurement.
{"formula": "CaCuRhF6", "space_group": "P4_2nm", "property": "electric field gradients and quadrupole couplings", "method": {"name": "r²SCAN", "program": "dft", "known_error": "In our tests on 74 crystals, 83 quadrupole couplings of various elements lay typically 10% from the measured ones, and within 25% four times in five, though small ones can be far off."}, "notes": ["The gradients are for atoms at rest. Vzz is the tensor's principal value of largest size. A coupling is the size of eQVzz/h, for the isotope's tabulated quadrupole moment Q (Stone, IAEA, INDC(NDS)-0833, 2021). A site's number counts its element's sites in the structure's order.", "The remaining notes are on the crystal's structure and ground state.", "r²SCAN puts Cu's and Ag's filled d levels too high, so such a compound's gap is typically 1 to 2 eV too narrow, and can close."], "caution": "Some of these results are doubtful; see the notes after them.", "structure": {"cell": {"a": 4.928, "c": 9.941}, "sites": [["Ca", "2a", 0, 0, 0], ["Cu", "2a", 0, 0, 0.3288], ["Rh", "2a", 0, 0, 0.6678], ["F", "4c", 0.1813, 0.1813, 0.5086], ["F", "4c", 0.1981, 0.1981, 0.8174], ["F", "4c", 0.21, 0.21, 0.1728]], "relaxed_in": "r²SCAN", "starting_structure": "a calculated one from the Alexandria database"}, "values": {"sites": {"Ca": {"Vzz_1e21_V_per_m2": 2.24, "asymmetry": 0.08, "isotope": "43Ca", "quadrupole_coupling_size_MHz": 2.21, "highest_NQR_line_MHz": 0.473}, "Cu": {"Vzz_1e21_V_per_m2": 1.02, "asymmetry": 0.87, "Vzz_axis": "along c", "isotope": "63Cu", "quadrupole_coupling_size_MHz": 5.45, "highest_NQR_line_MHz": 3.05}, "Rh": {"Vzz_1e21_V_per_m2": 3.42, "asymmetry": 0.06}, "F1": {"Vzz_1e21_V_per_m2": 11.6, "asymmetry": 0.43}, "F2": {"Vzz_1e21_V_per_m2": 14.3, "asymmetry": 0.36}, "F3": {"Vzz_1e21_V_per_m2": 14.1, "asymmetry": 0.37}}}, "ground_state": {"method": "r²SCAN", "program": "dft", "energy_above_hull_meV_per_atom": 128, "magnetic_order": "none"}, "notes_on_the_results": {"notes": ["By Löwdin's projections, Cu's d orbitals hold 9.71 electrons, and dxy + dx²−y² − (dxz + dyz)/2 − dz² is +0.03, with z along the axis of Vzz. These counts move charge from anions to cations, so they compare only between sites with like neighbours, and to about 0.03 electron. A positive imbalance makes Vzz more positive, but uneven p orbitals, which aren't counted, often outweigh it.", "Where the asymmetry is near 1, Vzz's sign and axis say little."]}, "run_times": {"this_property": ["r²SCAN single point with electric field gradients (18 atoms, 192 k-points): 30 s on 4 vCPUs (AMD EPYC).", "r²SCAN single point (18 atoms, 192 k-points): 38 s on 4 vCPUs (AMD EPYC).", "Together these used 4.5 vCPU-minutes."]}}